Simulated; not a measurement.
{"title": "Sc dissolved in ε-TaN", "series": ["Guests in ε-TaN, on the Ta site", "Sc in conducting nitrides, on a metal's site"], "method": "Plane-wave PAW DFT in our DFT code, in a neutral periodic cell of the ideal crystal, of fixed size, at 0 K, with no zero-point energy or spin–orbit coupling. The learned potential PET-OMat-S 1.0 proposed starting structures, and gives none of the values. r²SCAN relaxed them with quicker settings: a 2×2×2 k-mesh, a smearing of 0.2 eV, coarser grids, larger cores for a host's late metals, and plane waves that fade out around 390 eV. r²SCAN's energies are single points at those structures, on a 5×4×4 mesh (interpolated from a coarser one) with that cutoff at 510 eV and a search for lower electronic and magnetic states, and are extrapolated from a smearing of 0.1 eV to none. PBEsol, RPBE and optB86b-vdW gave single points on the coarse mesh, with spin only where r²SCAN has moments and with those structures stretched to each one's own lattice, and take r²SCAN's correction for the mesh. Tantalum has 13 valence electrons.", "definitions": "A solution energy is that of putting one guest atom in the crystal, and is positive where that costs energy. The guest comes from hexagonal close-packed Sc. A removed host atom goes to a reservoir at either of two limits. Each is where the host meets that pure element (body-centred cubic Ta; N₂ gas) or, if that comes first, where the other element's vacancies cost nothing. Each method has its own limits, which are named as in r²SCAN. These are outer bounds, which ignore antisites, the host's other compounds and any that the guest would form. A relaxation volume is by how much the defect would swell the crystal at a fixed shape (which the bulk modulus also assumes), from the cell's pressure. The strain energy is roughly what that swelling would take off the solution energy, and hasn't been taken off. A route's highest saddle includes the making of any vacancy, and so is its activation energy in equilibrium, along its easiest direction. Routes and sites that aren't listed aren't compared, and may be lower.", "known_errors": "These solution energies haven't been checked against measurements. In compounds, activation energies were on average 51% off the measured ones, and 9 of 10 were too high. That misses our mark for the values. In tests, a final mesh 1.6 times as dense moved 9 solution energies by 0.03 eV on average (0.9% of their size, and 0.06 eV at most). Cells of twice the size moved 15 solution energies by 0.05 eV on average (1.4% of their size, and 0.19 eV at most). VASP in our DFT code's place moved 9 solution energies by 0.01 eV on average (0.3% of their size, and 0.03 eV at most).", "doubts": ["Some of these results are doubtful; see the notes after them."], "host": {"name": "ε-TaN", "structure": "the hexagonal ε phase", "space_group": "P-62m (189)", "r²SCAN lattice constants, Å": [5.201, 5.201, 2.909], "r²SCAN bulk modulus, GPa": 324, "supercell": "270 sites, at least 14.55 Å from their images", "formation energy, eV per atom": {"r²SCAN": -1.35, "PBEsol": -1.34, "RPBE": -0.98, "optB86b-vdW": -1.34}, "r²SCAN mean Bader charges, e": {"Ta": 1.72, "N": -1.72}, "r²SCAN chemical potentials, in eV from the pure elements'": {"Ta-rich": {"Ta": 0.0, "N": -2.7}, "N-rich": {"Ta": -2.7, "N": 0.0}}}, "sites": {"on the Ta site": {"solution energy, eV": {"against pure Ta": {"r²SCAN": -2.0, "PBEsol": -1.86, "RPBE": -1.85, "optB86b-vdW": -1.96}, "Ta-rich": {"r²SCAN": -2.0, "PBEsol": -1.86, "RPBE": -1.85, "optB86b-vdW": -1.96}, "N-rich": {"r²SCAN": -4.7, "PBEsol": -4.55, "RPBE": -3.81, "optB86b-vdW": -4.64}}, "agreement": "r²SCAN, PBEsol, RPBE and optB86b-vdW put its value against pure Ta from -2.00 to -1.85 eV, a spread of 7% of r²SCAN's value.", "in r²SCAN": {"guest's nearest atoms' distances, Å": {"N": [2.2, 2.2, 2.21, 2.21, 2.21, 2.21]}, "guest's Bader charge, e": 1.72, "guest's Bader volume, Å³": 8.4, "guest's moment, μB": 0.0, "relaxation volume, Å³": 0.7, "those distances in the perfect crystal, Å": {"N": [2.16, 2.16, 2.16, 2.16, 2.16, 2.16]}, "guest's distance from the site, Å": 0.0, "largest move of a host atom, Å": 0.04, "strain energy of the fixed cell, eV": 0.0, "atoms around the guest (x y z from it, Å)": "N -0.56 -1.53 -1.49; N -0.56 -1.53 1.49; N 1.60 0.28 -1.49; N 1.60 0.28 1.49; N -1.05 1.25 -1.49; N -1.05 1.25 1.49; Ta 0.00 0.00 -2.89; Ta 0.00 0.00 2.89; Ta 0.00 -2.99 0.00; Ta 2.59 1.50 0.00; Ta -2.59 1.50 0.00; Ta 2.59 -1.49 -1.45; Ta 2.59 -1.49 1.45; Ta -2.59 -1.50 -1.45; Ta -2.59 -1.50 1.45; Ta -0.01 3.00 -1.45; Ta -0.01 3.00 1.45", "each Wyckoff site's energy over the lowest, with the quicker settings, eV": [["1a", 0.88], ["2d", 0.0]]}}}, "compared": {"Ta-rich": {"each route's highest saddle over the guest on its lowest site, eV": {"by Ta vacancies": {"r²SCAN": 7.03, "PBEsol": 7.25, "RPBE": 6.14, "optB86b-vdW": 7.0}}}, "N-rich": {"each route's highest saddle over the guest on its lowest site, eV": {"by Ta vacancies": {"r²SCAN": 4.33, "PBEsol": 4.56, "RPBE": 4.18, "optB86b-vdW": 4.31}}}}, "notes_on_the_results": {"doubts": ["The route by Ta vacancies has doubts, which its own record lists."]}, "run_times": ["r²SCAN relaxation of the perfect supercell, in our DFT code (270 atoms): 568 s on 16 vCPUs (AMD EPYC).", "r²SCAN single points at the full cutoff, on the fine mesh with a search for lower electronic states, and on the coarse mesh, in our DFT code (270 atoms): 63 s on one H200.", "single points in PBEsol, RPBE, optB86b-vdW, in our DFT code (270 atoms): 1,193 s on 8 vCPUs (AMD EPYC).", "relaxations of a reference crystal or molecule in each functional, in our DFT code, 8 runs (1 to 6 atoms): 5 to 84 s each on 8 vCPUs (AMD EPYC, Intel Xeon).", "a search for single sites' forms with the learned potential PET-OMat-S 1.0, which only proposes structures (270 atoms): 434 s on 4 vCPUs (AMD EPYC).", "r²SCAN relaxations of one site, in our DFT code (270 atoms): 1,312 s on 8 vCPUs (AMD EPYC 9755).", "r²SCAN single points at the full cutoff, on the fine mesh with a search for lower electronic states, and on the coarse mesh, in our DFT code (270 atoms): 85 s on one H100.", "single points in PBEsol, RPBE, optB86b-vdW, in our DFT code (270 atoms): 20 s on one H100."]}